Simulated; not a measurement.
{"formula": "Sb2Te3", "space_group": "R-3m", "property": "a calculation that gave no result", "of": "the electronic permittivity and Born charges in a chosen functional, on the same structure", "method": {"name": "the electrons' response, starting from the crystal as relaxed in r²SCAN+rVV10", "program": "our DFT code", "settings": {"functional": "pbesol"}, "in_general": "Perturbation theory in the chosen functional, with no U, gives the electrons' response to a uniform field, with local fields and exchange and correlation. The structure and magnetic order stay the ground state's, so a difference between functionals is the electrons' alone. Against about 20 crystals' measurements, the mean permittivity in PBEsol was typically 10% high, in r²SCAN 4% high and in HSE06 2% off, more at narrow gaps. Our DFT code, or in a repeat VASP, gives the permittivity and the Born charges, and our own scripts impose the crystal's symmetry and the charges' sum rule, and take square roots for the indices."}, "notes": ["Its times may leave out other runs that it had begun."], "structure": {"cell": {"a": 4.284, "c": 31}, "sites": [["Sb", "6c", 0, 0, 0.3971], ["Te", "3a", 0, 0, 0], ["Te", "6c", 0, 0, 0.2148]], "relaxed_in": "r²SCAN+rVV10", "starting_structure": "a measured one from the Crystallography Open Database"}, "notes_on_the_results": {"notes": ["It was stopped before it finished."]}, "run_times": {"this_calculation": ["Our DFT code, PBEsol single point (5 atoms, 338 k-points): 3 s on 4 vCPUs (Intel Xeon).", "Our DFT code, PBEsol DFPT permittivity and Born charges with their ground state (5 atoms, 338 k-points): 72 min on 32 vCPUs (Intel Xeon).", "Our DFT code, PBEsol DFPT permittivity and Born charges with their ground state, unfinished (5 atoms, 968 k-points): 5.0 h on 16 vCPUs (AMD EPYC).", "Together these used 119 vCPU-hours."]}}